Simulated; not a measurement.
{"formula": "NaPaF6", "space_group": "Fm-3m", "property": "refractive index and optical absorption", "method": {"name": "r²SCAN with spin–orbit coupling, by independent particles, with the shift that would give HSE06's gap without the coupling, and without excitons, local fields or phonons", "program": "dft", "known_error": "In our tests it missed 15 measured gaps of compounds of Tl, Pb or Bi by 0.4 eV on average, mostly too low, and eight refractive indices were 4% too high."}, "notes": ["Each transition is smeared by 0.1 eV, which limits how well an onset is placed.", "r²SCAN misplaces the f levels of Pa, so the transitions from or to them are unreliable.", "The remaining notes are on the crystal's structure and ground state.", "Few compounds of Pa have been made, so a missing competing phase is likelier than usual.", "Where empty 5f levels set the gap, that in r²SCAN can be far narrower than a hybrid functional's, and we haven't tested it against measurement.", "With spin–orbit coupling a gap in r²SCAN is usually too narrow, so it needn't be nearer the real one than the gap without."], "caution": "The crystal's structure or ground state is in some doubt; see the notes after the results.", "values": {"refractive_index_at_long_wavelengths": 1.37, "electronic_permittivity": 1.88, "refractive_index_at_589_nm": 1.38, "abbe_number": 69, "onset_of_direct_absorption_at_1_per_μm_eV": 7.23, "onset_above_band_gap_eV": 0.6, "onset_of_direct_absorption_at_10_per_μm_eV": 7.98, "direct_absorption_at_589_nm_per_μm": 0, "efficiency_of_an_ideal_solar_cell_0.5_μm_thick_by_direct_absorption_percent": 0.0}, "structure": {"cell": {"a": 8.754}, "sites": [["Na", "4a", 0, 0, 0], ["Pa", "4b", 0.5, 0.5, 0.5], ["F", "24e", 0.2599, 0, 0]], "relaxed_in": "r²SCAN", "starting_structure": "a calculated one from the Open Quantum Materials Database"}, "ground_state": {"method": "r²SCAN", "program": "dft", "energy_above_hull_meV_per_atom": 38, "magnetic_order": "none"}, "notes_on_the_results": {"notes": ["Every transition is moved up by 1.91 eV, which without the coupling would make the least direct gap 7.00 eV, as in HSE06. The coupling narrows r²SCAN's least direct gap by 0.34 eV, to 4.75 eV, which the shift makes 6.65 eV. It narrows r²SCAN's band gap by 0.34 eV, and the same change turns the 6.97 eV in HSE06 into 6.63 eV.", "Direct absorption that is under 1 per μm, but can still matter in a thick piece, begins at the least direct gap of 6.65 eV.", "Up to 14 eV, the mean ε₂, smoothed by 0.1 eV, has 7 peaks, of which the lowest in energy and the most prominent are 0.24 at 7.4 eV, 2.2 at 10.3 eV, 2.4 at 11.4 eV and 2.6 at 12.8 eV.", "Without the coupling, by the same functional and shift, absorption would reach 1 per μm at 7.52 eV, which is 0.55 eV above its band gap of 6.97 eV; the index at 589 nm would be 1.38; the Abbe number would be 67.3; a film's efficiency would be 0.0%.", "The remaining notes are on the crystal's structure and ground state.", "The crystal lies 38 meV per atom above another structure of this formula, one from our own calculations in space group P4_2/m."]}, "run_times": {"this_property": ["HSE06 single point with band energies (8 atoms, 3×3×3 k-mesh, bands at 3 k-points): 12 s on 16 vCPUs (Intel Xeon).", "r²SCAN+SOC single point with band energies (8 atoms, 4×4×4 k-mesh, with a search for the band edges over many further k-points): 11 s on 16 vCPUs (Intel Xeon).", "r²SCAN+SOC single point with independent-particle optics (8 atoms, 5×5×5 k-mesh, 30×30×30 k-mesh for the optics, 90 empty bands): 30 min on 16 vCPUs (Intel Xeon).", "r²SCAN single point with independent-particle optics (8 atoms, 5×5×5 k-mesh, 30×30×30 k-mesh for the optics, 77 bands): 50 s on 16 vCPUs (Intel Xeon).", "r²SCAN single point with independent-particle optics (8 atoms, 5×5×5 k-mesh, 77 bands, k·p interpolation between the k-points): 25 s on 4 vCPUs (Intel Xeon).", "Together these used 8.4 vCPU-hours."]}}